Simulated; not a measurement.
{"formula": "GeVTe3", "space_group": "P-1", "property": "surface energy and work function", "of": {"face": "(0 0 1)", "termination": "3 Te, with Ge at 0.54 Å beneath it as cut"}, "method": {"name": "r²SCAN+rVV10 on a slab", "program": "dft", "known_error": "In our r²SCAN tests on four faces of Fe and Ni, work functions were 0.25 to 1.0 eV too low, and Fe's mean surface energy matched measurement; other magnets' are untested."}, "notes": ["The slab was started in the crystal's magnetic order, and no other was tried at the face.", "The surface stress is rough: in our test on one face of a metal, it went from 0.8 to 1.9 N/m with the mesh and the thickness.", "Layers, chains or molecules can stay where the learned potential left them, with forces under the limit, so the outer atoms' moves are unsure.", "The moments are sizes, for each element's outermost atoms, however deep those lie. Each is within a sphere whose radius is about 0.4 of its atom's shortest bond, so a change in that bond at the face changes the value by that alone.", "The cut breaks no bond between nearest neighbours.", "The slab is bare and stoichiometric. A learned potential (PET-OMat) chose its cut and starting positions, from which r²SCAN+rVV10 relaxed it. A reconstruction may have been missed, and no other thickness was tried.", "The values leave out spin–orbit coupling.", "The remaining notes are on the crystal's structure and ground state.", "r²SCAN+rVV10 can give a metal moments that are too large, or that the real one lacks, and can choose the wrong order."], "caution": "The crystal's structure or ground state is in some doubt; see the notes after the results.", "structure": {"cell": {"a": 6.874, "b": 6.901, "c": 7.894, "alpha": 116.16, "beta": 90.18, "gamma": 119.18}, "sites": [["Ge", "2i", 0.0592, 0.1176, 0.1755], ["V", "2i", 0.3403, 0.6597, 0.0033], ["Te", "2i", 0.0807, 0.5321, 0.2529], ["Te", "2i", 0.2745, 0.189, 0.7381], ["Te", "2i", 0.4509, 0.1668, 0.2498]], "relaxed_in": "r²SCAN+rVV10", "starting_structure": "a calculated one from the Alexandria database", "slab": {"atoms": 40, "thickness_A": 13.6, "surface_cell": {"a": 6.9, "b": 12.0, "gamma": 90.9}}}, "values": {"surface_energy_J_per_m2": 0.17, "cleavage_energy_meV_per_A2": 20.9, "work_function_eV": 5.28, "tensile_surface_stress_averaged_over_directions_N_per_m": 0.3, "outer_atoms_move_out_from_slab_middle_A": {"Te": 0.04}, "moment_within_spheres_of_topmost_atoms_μB": {"V": 2.0}, "their_moment_within_spheres_in_the_crystal_μB": {"V": 1.99}}, "ground_state": {"method": "r²SCAN+rVV10", "program": "dft", "energy_above_hull_meV_per_atom": 44, "magnetic_order": "antiferromagnetic", "kind_of_order_is_decided_in_this_method": false}, "notes_on_the_results": {"notes": ["The slab has a gap of 0.15 eV, at whose middle the Fermi level is taken.", "The remaining notes are on the crystal's structure and ground state.", "The magnetic order is undecided, since the lowest states are too close to rank with confidence.", "The ground state's bands, in r²SCAN+rVV10, touch or overlap only slightly, and that functional can close a real gap.", "Spin–orbit coupling takes the ground state's density of states at the Fermi level from 0.09 to 0.23 per eV per atom."]}, "run_times": {"this_property": ["The learned potential PET-OMat, first guess at the structure, which DFT may not use (20 atoms): 8 s on 4 vCPUs (Intel Xeon).", "The learned potential PET-OMat, screening and relaxations of candidate slabs, 3 runs (at most 96 atoms): from 62 s (1 face) to 3.8 min (15 faces) on 16 vCPUs, summing to 6.3 min.", "r²SCAN+rVV10 relaxation in a fixed cell, 3 runs (spin-polarised, cell with vacuum): from 2.6 min (60 atoms, 9 k-points, 6 steps) to 6.2 min (40 atoms, 18 k-points, 8 steps) on 16 vCPUs, summing to 13 min.", "r²SCAN+rVV10 single point, 6 runs (spin-polarised): from 84 s (20 atoms, 408 k-points) to 3.6 min (20 atoms, 400 k-points) on 16 vCPUs, summing to 14 min.", "r²SCAN+rVV10 single point with band energies (40 atoms, 40 k-points, bands at 17 k-points, spin-polarised, cell with vacuum): 2.3 min on 16 vCPUs (AMD EPYC).", "Together these used 9.6 vCPU-hours.", "These runs were for 3 cuts of its faces together."]}}